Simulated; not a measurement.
{"title": "FNO breaking the Si–O back bond of (*O)₃SiF, on α-cristobalite SiO₂(101) with 4.9 F per nm²", "sort": "cleavage of a back bond", "process": "chemical etching, by neutral molecules or atoms in a vacuum, with no ions, light or solvent", "equation": "(*O)₃SiF + FNO(g) → (*O)₂SiF₂ + *ONO", "notation": "A star marks an atom that is bound to the rest of the solid, a dot a dangling bond, and (g) one molecule or atom in the gas.", "surface": "α-cristobalite SiO₂(101) with 4.9 F per nm².", "molecules": ["FNO, nitrosyl fluoride"], "series": [{"series": "A molecule breaks one of a surface atom's bonds (the proton's relay: none; the surface: α-cristobalite SiO₂(101) with 4.9 F per nm²; the site: 1; the bond: to *O (a back bond); the atom's end groups: F; the atom's bonds to the solid: 3)", "what_changes": "the etchant", "here": "FNO"}, {"series": "A molecule breaks one of a surface atom's bonds (the etchant: FNO; the proton's relay: none; the atom's end groups: F; the atom's bonds to the solid: 3; the kind of bond: one to the solid)", "what_changes": "the surface and its site, and where an atom has unlike bonds the one that breaks", "here": "α-cristobalite SiO₂(101) with 4.9 F per nm²; site 1; (*O)₃SiF; bond to *O (a back bond)"}, {"series": "A molecule breaks one of a surface atom's bonds (the etchant: FNO; the proton's relay: none; the surface: α-cristobalite SiO₂(101) with 4.9 F per nm²; the site: 1; the atom's end groups at first: F; the kind of bond: one to the solid; the earlier steps' gas: HF)", "what_changes": "the number of earlier steps on that atom", "here": "0, (*O)₃SiF, bond to *O (a back bond)"}], "method": {"slab": "The slab was cut from the bulk crystal, with two sheets of tetrahedra. Its lowest layers are held at the bulk's places, and their cut bonds are capped with H. Its top was annealed with the learned potential PET-MAD-S 1.6, and r²SCAN+rVV10 then chose among several forms. For this record DFT relaxed all but the 40 held atoms of the slab's 104 (Si₃₂H₈O₅₆F₈), in a periodic cell of 12.86 by 12.86 Å at 99° (1.63 nm²) that is 25 Å high. The cell's sides and the held atoms' places were set beforehand, with our DFT code, another plane-wave PAW code.", "dft": "Plane-wave PAW DFT in VASP 6.6.1, with a cutoff of 500 eV, the Γ point alone, Gaussian smearing of 0.01 eV and a dipole correction. Each gas is one molecule in a box, at the same cutoff. The PAW datasets are VASP's F_GW_new, H_GW, N_GW_new, O_GW_new and Si, whose projectors are applied in real space on slabs. Structures were converged on r²SCAN+rVV10's own forces, to 0.03 eV/Å unless a doubt says otherwise, by our optimiser, in which a learned potential only chooses the next point. Each energy is then a single point from a fresh start, with its total moment held at a whole number. Where a closed shell on a slab had orbitals that polarise easily, or a narrow gap, a start with opposed moments was tried too, and a triplet if that won, if the gap was narrow or, in r²SCAN+rVV10, if one atom had filled and empty levels close together. A molecule with a small gap was tried at other total moments. Other methods began from r²SCAN+rVV10's moments, and on a slab kept an open shell's total. The lowest state is given, and that search can miss a lower one. The values in HSE06-D3(BJ), rev-vdW-DF2 and RPBE are such single points on r²SCAN+rVV10's structures, and not those methods' own minima or saddles. RPBE has no dispersion term, so can put a state that dispersion binds, as it does a large adsorbed molecule, far too high. Short launches in RPBE start each run, seed its spins, and print the charges of r²SCAN+rVV10's orbitals, which they then hold still. Their energies and forces, of which VASP can warn, aren't used. HSE06's exact exchange is on VASP's coarser grid (PRECFOCK = Fast), which by an estimate puts about 1% of such cases off by 0.02 to 0.05 eV, or over 10% of a small value.", "search": "Paths were searched with the potential PET-MAD (PET-MAD-S 1.6, learned from r²SCAN without spin), with D3(BJ) added. From 3 choices of reacting atoms it relaxed 105 poses with the bonds half made, tried to climb from 11 of them to saddles, and drove the bonds from 10 other starts, and found 13 paths, repeats included. 4 of the lowest paths were then tried in DFT. The record gives one that runs downhill from the gas if there is one, and otherwise the lowest, preferring those without side reactions. Each saddle has a negative curvature in DFT, and was followed down on both sides. A lower path, or another reaction altogether, may exist. Any barrier between the gas and the path's start wasn't searched for in DFT. Beside those counts, a second search from 32 new starts, with another learned potential, offered DFT two further paths. Paths that begin after some other reaction were refused. That was so for 6 of the first search's tries, so another reaction may come first. The lowest product was also sought by a second search, from new starts.", "clusters": "A value “on a cluster” is the slab's in HSE06-D3(BJ), plus the named method's less HSE06-D3(BJ)'s on H5F2NO4Si2, which is cut from each structure around the reacting atoms, with H on its 5 cut bonds. A gas is its own cluster. Those runs are PySCF's, all-electron and scalar-relativistic (X2C), with density fitting and no counterpoise correction. The functionals are in x2c-TZVPPall with added diffuse functions, and the VV10 and rVV10 terms are evaluated on densities that were converged without them. CCSD(T) is on restricted Hartree–Fock orbitals in x2c-TZVPPall, with a frozen core, and without the empty natural orbitals that MP2 and HSE06 hardly fill. MP2 adds those orbitals and the step to x2c-QZVPPall with diffuse functions, without extrapolating. Whatever the cluster leaves out, such as most of a molecule's binding by dispersion, stays the hybrid's. As a test of the cut, the change from r²SCAN+rVV10 to HSE06-D3(BJ) in the barrier differs by 0.00 eV between cluster and slab, or 1% of that value. In six steps of deposition, ωB97M-V's values on a cluster lay a mean 0.07 eV (6%) from its values on the whole slab in our DFT code, mostly binding more, and 0.19 eV (25%) for one adsorption.", "zero_point_terms": "They are harmonic, from the vibrations of 9 atoms at and around the reacting bonds, with all the others held. DFT's are from central differences of 0.03 Å, which soften the turning of an X–H, so that a free H₂'s or HF's reads up to about 200i cm⁻¹. "}, "known_errors": ["Where 17 saddles from the same search were set against experiments, mostly for small molecules on silicon and metals, r²SCAN+rVV10's energy from the gas was off by 0.38 eV on average (70% of their mean size), and too low in 16. Against seven measured activation energies of eliminations from silanes, halodisilanes and germanes in the gas, r²SCAN+rVV10 with zero-point terms was off by 0.18 eV on average (8%), and missed our mark on the changes between like reactions (0.28 eV off, or about 100% of their mean size). On those molecules ωB97M-V (7%) and CCSD(T) (5%) met our marks. The highest step of one atom's removal didn't predict the measured activation energies of eight whole etches of Si and SiO₂, and missed our mark. Three of those, all by halogens or their atoms, had a stage for which no path to a stable product was found, and the other five were off by 0.8 eV on average (about 80%). These checks, and any counts of repeated searches, are from calculations in our DFT code, another code. The quickest 26 of 28 steps that were searched afresh in both codes had the same sort of outcome, though in one a search found only a part of the path. Their r²SCAN+rVV10 barriers and other energies differed by a mean 0.018 eV (under 2%), and by at most 0.05 eV but for two reaction energies (0.13 and 0.28 eV), whose searches probably found different products. The other 2 weren't compared.", "In a random 44 steps with a whole barrier, a harder search from another seed moved that by a mean 0.04 eV (3%), and lowered no highest saddle by over 0.05 eV, but in two it found only a barrier 0.3 or 0.5 eV (5 or 48%) higher. Of eight with a partial or stray path, it lowered one by 1.05 eV (75% of those barriers' mean). Of 11 with no barrier, it gave a saddle in one. ", "Energies are electronic ones, extrapolated to no smearing, with no zero-point, thermal or entropy terms and no spin–orbit coupling. They hold for this slab and coverage, and the slab's size wasn't varied for this case."], "doubts": ["In this step both of the molecule's halves form new bonds. A step in which one atom is taken and the rest escapes as a radical wasn't searched, and may be easier."], "reacting_bonds": {"mechanism_searched": "The reacting Si atom gains F, and the O atom from which it parts gains NO.", "site_and_mechanism": "directly", "bonds_to_form": ["Si81–F105", "O85–N106"], "bonds_to_break": ["F105–N106", "Si81–O85"]}, "outcome": "Two saddles were found on the path.", "values": [{"quantity": "barrier", "definition": "The energy of saddle 2 less that of the path's start. It's the path's largest rise from a minimum to a later saddle. Each method takes its own largest such value, among the sound states that it calculated, so in CCSD(T) on a cluster and ωB97M-V on a cluster it's from the path's start to saddle 1.", "eV": {"r²SCAN+rVV10": 0.6, "CCSD(T) on a cluster": 0.74, "HSE06-D3(BJ)": 0.71, "rev-vdW-DF2": 0.67, "RPBE": 1.04, "ωB97M-V on a cluster": 0.7}, "agreement": "The slab's 3 methods with dispersion span 0.11 eV, or 18% of r²SCAN+rVV10's value.", "zero_point_term_to_add_eV": {"r²SCAN+rVV10": 0.01}}, {"quantity": "saddle's energy from the gas", "definition": "The energy of saddle 2 less that of the reactants apart. It's negative where the saddle lies below the gas's level. Each method takes its own largest such value, among the sound states that it calculated, so in CCSD(T) on a cluster and ωB97M-V on a cluster it's from the reactants apart to saddle 1.", "eV": {"r²SCAN+rVV10": 0.28, "CCSD(T) on a cluster": 0.54, "HSE06-D3(BJ)": 0.53, "rev-vdW-DF2": 0.45, "RPBE": 1.12, "ωB97M-V on a cluster": 0.5}, "agreement": "The slab's 3 methods with dispersion agree on the sign, and span 0.25 eV, or 89% of r²SCAN+rVV10's value. RPBE, without dispersion, has the same sign as r²SCAN+rVV10.", "zero_point_term_to_add_eV": {"r²SCAN+rVV10": 0.03}}, {"quantity": "reverse barrier", "definition": "The energy of saddle 2 less that of the path's end. It's the largest such rise on the way back from the path's end. Each method takes its own largest such value, among the sound states that it calculated, so in CCSD(T) on a cluster and ωB97M-V on a cluster it's from the path's end to saddle 1.", "eV": {"r²SCAN+rVV10": 0.07, "CCSD(T) on a cluster": 0.19, "HSE06-D3(BJ)": 0.09, "rev-vdW-DF2": 0.04, "RPBE": 0.03, "ωB97M-V on a cluster": 0.07}, "agreement": "The slab's 3 methods with dispersion span 0.05 eV.", "zero_point_term_to_add_eV": {"r²SCAN+rVV10": -0.01}}, {"quantity": "largest rise", "definition": "Each method's own largest rise from one state to a later one, between the reactants and the products, among the states that it calculated. In r²SCAN+rVV10 it's from the path's start to saddle 2.", "eV": {"r²SCAN+rVV10": 0.6, "CCSD(T) on a cluster": 0.74, "HSE06-D3(BJ)": 0.71, "rev-vdW-DF2": 0.67, "RPBE": 1.12, "ωB97M-V on a cluster": 0.7}, "agreement": "The slab's 3 methods with dispersion span 0.11 eV, or 18% of r²SCAN+rVV10's value.", "zero_point_term_to_add_eV": {"r²SCAN+rVV10": 0.01}}, {"quantity": "adsorption energy", "definition": "The energy of the path's start less that of the reactants apart. It's negative where the gas binds, before it reacts. Only places near the reacting sites were searched.", "eV": {"r²SCAN+rVV10": -0.32, "CCSD(T) on a cluster": -0.2, "HSE06-D3(BJ)": -0.17, "rev-vdW-DF2": -0.23, "RPBE": 0.08, "ωB97M-V on a cluster": -0.19}, "agreement": "The slab's 3 methods with dispersion agree on the sign, and span 0.15 eV, or 47% of r²SCAN+rVV10's value. RPBE, without dispersion, has the opposite sign to r²SCAN+rVV10.", "zero_point_term_to_add_eV": {"r²SCAN+rVV10": 0.02}}, {"quantity": "reaction energy", "definition": "The energy of the path's end less that of the reactants apart. It's negative where the step releases energy. The product is the minimum in which this path ends, and may not be the lowest.", "eV": {"r²SCAN+rVV10": 0.22, "CCSD(T) on a cluster": 0.35, "HSE06-D3(BJ)": 0.44, "rev-vdW-DF2": 0.4, "RPBE": 1.09, "ωB97M-V on a cluster": 0.43}, "agreement": "The slab's 3 methods with dispersion agree on the sign, and span 0.22 eV, or 100% of r²SCAN+rVV10's value. RPBE, without dispersion, has the same sign as r²SCAN+rVV10.", "zero_point_term_to_add_eV": {"r²SCAN+rVV10": 0.04}}, {"quantity": "reaction energy to the lowest product found", "definition": "The same equation's energy, to the lowest product of a separate search over sites and conformers, which a learned potential proposed and DFT relaxed. No path to that product was calculated. This case's series take this value. Its route or site: directly. In it O57 is bonded to Si53 and N106; Si81 is bonded to F105, F101, O78 and O85; F105 is bonded to Si81; N106 is bonded to O107 and O57.", "eV": {"r²SCAN+rVV10": 0.07, "HSE06-D3(BJ)": 0.37, "rev-vdW-DF2": 0.26, "RPBE": 1.02}, "agreement": "The slab's 3 methods with dispersion agree on the sign, and span 0.30 eV. RPBE, without dispersion, has the same sign as r²SCAN+rVV10."}], "rate_constants": {"about": "log₁₀ of rates in s⁻¹ over one saddle at one site, by harmonic transition-state theory. Each takes its method's energies, and r²SCAN+rVV10's quantum vibrations of the atoms that the zero-point terms cover, with those under 50 cm⁻¹ raised to that. The spread is that of the methods with dispersion. It isn't the whole error, since tunnelling, other paths, anharmonic motion and the other atoms' entropy are left out. None is given where a barrier is too low for the theory, or from a molecule that the method binds by under 3kT. They haven't been checked against measurements, and aren't rates of growth or etching.", "tables": [{"of": "From the gas over saddle 2. It's for a free site and an ideal gas at 1 Torr, and holds while adsorbed molecules mostly desorb again. None is given where they would mostly fill the site. In CCSD(T) on a cluster another of the path's rises is larger, so there the step can be slower than this.", "rates": [{"celsius": 25, "log10_per_second": {"r²SCAN+rVV10": -4.5, "CCSD(T) on a cluster": -6.9, "HSE06-D3(BJ)": -8.8, "rev-vdW-DF2": -7.3, "RPBE": -18.7, "ωB97M-V on a cluster": -8.0}, "spread_in_decades": 4.3}, {"celsius": 250, "log10_per_second": {"r²SCAN+rVV10": -2.0, "CCSD(T) on a cluster": -3.4, "HSE06-D3(BJ)": -4.5, "rev-vdW-DF2": -3.6, "RPBE": -10.1, "ωB97M-V on a cluster": -4.0}, "spread_in_decades": 2.5}, {"celsius": 600, "log10_per_second": {"r²SCAN+rVV10": -0.5, "CCSD(T) on a cluster": -1.3, "HSE06-D3(BJ)": -2.0, "rev-vdW-DF2": -1.5, "RPBE": -5.4, "ωB97M-V on a cluster": -1.7}, "spread_in_decades": 1.5}]}, {"of": "From the path's start over saddle 2. The molecule can desorb instead, so this doesn't rank gases by how readily they react. In CCSD(T) on a cluster another of the path's rises is larger, so there the step can be slower than this.", "rates": [{"celsius": 25, "log10_per_second": {"r²SCAN+rVV10": 1.0, "CCSD(T) on a cluster": 0.6, "HSE06-D3(BJ)": -0.9, "rev-vdW-DF2": -0.4, "RPBE": null, "ωB97M-V on a cluster": -0.4}, "spread_in_decades": 1.9}, {"celsius": 250, "log10_per_second": {"r²SCAN+rVV10": 5.3, "CCSD(T) on a cluster": 5.0, "HSE06-D3(BJ)": 4.2, "rev-vdW-DF2": 4.5, "RPBE": null, "ωB97M-V on a cluster": 4.5}, "spread_in_decades": 1.1}, {"celsius": 600, "log10_per_second": {"r²SCAN+rVV10": 7.5, "CCSD(T) on a cluster": null, "HSE06-D3(BJ)": null, "rev-vdW-DF2": null, "RPBE": null, "ωB97M-V on a cluster": null}}]}, {"of": "Backwards from the path's end over saddle 2. In CCSD(T) on a cluster another of the path's rises is larger, so there the step can be slower than this.", "rates": [{"celsius": 25, "log10_per_second": {"r²SCAN+rVV10": 11.6, "CCSD(T) on a cluster": 11.6, "HSE06-D3(BJ)": 11.2, "rev-vdW-DF2": null, "RPBE": null, "ωB97M-V on a cluster": null}}, {"celsius": 250, "log10_per_second": {"r²SCAN+rVV10": 12.1, "CCSD(T) on a cluster": 12.1, "HSE06-D3(BJ)": 11.8, "rev-vdW-DF2": null, "RPBE": null, "ωB97M-V on a cluster": null}}, {"celsius": 600, "log10_per_second": {"r²SCAN+rVV10": 12.3, "CCSD(T) on a cluster": 12.3, "HSE06-D3(BJ)": 12.2, "rev-vdW-DF2": null, "RPBE": null, "ωB97M-V on a cluster": null}}]}]}, "states": {"about": "All of these are r²SCAN+rVV10's, unless a key names another method. An atom's number is its place in the cell, and a bonded neighbour is any atom within about 1.3 times the sum of the covalent radii, which at a saddle can be a mere contact. Energies count from the surface before the step, with any arriving gas far away. An imaginary wavenumber is from DFT's curvature along a direction that the optimiser's model gave, so its size is roughly a lower limit. Stiff vibrations are the harmonic ones above 1300 cm⁻¹, of the atoms around the reacting bonds alone. A slab's gap and edges are those of the whole thin slab at its k-points, surface states and underside included, so they aren't the material's own. Where a molecule has no bound empty level, its LUMO is a state of its box. The dipole is the whole cell's, and is positive where its positive end is on top. Bader's charges are from VASP's smooth valence density, in basins that critic2 found, and in tests lay up to 0.23 e from those of our DFT code (about 6% of Si's, and 10% of H's). ", "in_order": [{"state": "the surface before the step", "is": "a minimum", "lengths_Å": {"Si81–O85": 1.61}, "bonded_neighbours_Å": {"Si81": "F101 1.57, O85 1.61, O78 1.61, O57 1.62", "O85": "Si81 1.61, Si61 1.61"}, "bader_charges_e": {"Si81": 3.26, "O85": -1.61}, "gap_eV": {"r²SCAN+rVV10": 7.07, "HSE06-D3(BJ)": 8.23}, "band_edges_from_the_vacuum_eV": {"r²SCAN+rVV10": {"highest_filled": -9.39, "lowest_empty": -2.32}, "HSE06-D3(BJ)": {"highest_filled": -10.3, "lowest_empty": -2.07}}, "dipole_e_Å": -1.08, "angles_deg": {"Si81–O85–Si61": 140}}, {"state": "the arriving gas", "is": "a molecule of NOF", "lengths_Å": {"F105–N106": 1.54}, "stiff_vibrations_per_cm": [1976], "bonded_neighbours_Å": {"F105": "N106 1.54", "N106": "O107 1.13, F105 1.54"}, "bader_charges_e": {"F105": -0.39, "N106": 0.9}, "homo_lumo_gap_eV": {"r²SCAN+rVV10": 4.02, "HSE06-D3(BJ)": 5.59}}, {"state": "the path's start", "is": "a minimum", "energy_eV": -0.32, "lengths_Å": {"Si81–F105": 3.22, "O85–N106": 3.35, "F105–N106": 1.58, "Si81–O85": 1.61}, "stiff_vibrations_per_cm": [2028], "bonded_neighbours_Å": {"Si81": "F101 1.57, O85 1.61, O78 1.61, O57 1.62", "O85": "Si61 1.61, Si81 1.61", "F105": "N106 1.58", "N106": "O107 1.12, F105 1.58"}, "bader_charges_e": {"Si81": 3.26, "O85": -1.61, "F105": -0.42, "N106": 0.96, "sum over the atoms from the gas": 0.0}, "gap_eV": {"r²SCAN+rVV10": 4.0, "HSE06-D3(BJ)": 5.57}, "dipole_e_Å": -0.72}, {"state": "saddle 1", "is": "a saddle", "energy_eV": 0.19, "lengths_Å": {"Si81–F105": 1.71, "O85–N106": 2.07, "F105–N106": 2.06, "Si81–O85": 1.77}, "angles_deg": {"N106–F105–Si81": 104, "O85–Si81–F105": 82, "F105–N106–O85": 67, "Si81–O85–N106": 101}, "stiff_vibrations_per_cm": [2173], "bonded_neighbours_Å": {"Si81": "F101 1.62, F105 1.71, O78 1.63, O57 1.68, O85 1.77", "O85": "Si61 1.63, Si81 1.77", "F105": "Si81 1.71", "N106": "O107 1.10"}, "bader_charges_e": {"Si81": 3.28, "O85": -1.44, "F105": -0.74, "N106": 1.01, "sum over the atoms from the gas": -0.19}, "gap_eV": {"r²SCAN+rVV10": 2.44, "HSE06-D3(BJ)": 3.69}, "dipole_e_Å": -0.57}, {"state": "intermediate 1", "is": "a minimum", "energy_eV": 0.17, "lengths_Å": {"Si81–F105": 1.66, "O85–N106": 1.97, "F105–N106": 2.18, "Si81–O85": 1.83}}, {"state": "saddle 2", "is": "a saddle", "energy_eV": 0.28, "lengths_Å": {"Si81–F105": 1.58, "O85–N106": 1.77, "F105–N106": 2.58, "Si81–O85": 2.31}, "angles_deg": {"N106–F105–Si81": 105, "O85–Si81–F105": 73, "F105–N106–O85": 63, "Si81–O85–N106": 110}, "stiff_vibrations_per_cm": [2072], "bonded_neighbours_Å": {"Si81": "F105 1.58, F101 1.60, O57 1.61, O78 1.62", "O85": "Si61 1.62", "F105": "Si81 1.58", "N106": "O107 1.12"}, "bader_charges_e": {"Si81": 3.27, "O85": -1.2, "F105": -0.83, "N106": 0.88, "sum over the atoms from the gas": -0.39}, "gap_eV": {"r²SCAN+rVV10": 2.91, "HSE06-D3(BJ)": 4.44}, "dipole_e_Å": -0.72}, {"state": "the path's end", "is": "a minimum", "energy_eV": 0.22, "lengths_Å": {"Si81–F105": 1.57, "O85–N106": 1.68, "F105–N106": 2.73, "Si81–O85": 2.86}, "stiff_vibrations_per_cm": [2010], "bonded_neighbours_Å": {"Si81": "F105 1.57, F101 1.58, O57 1.60, O78 1.61", "O85": "Si61 1.62, N106 1.68", "F105": "Si81 1.57", "N106": "O107 1.13, O85 1.68"}, "bader_charges_e": {"Si81": 3.27, "O85": -1.13, "F105": -0.83, "N106": 0.87, "sum over the atoms from the gas": -0.47}, "gap_eV": {"r²SCAN+rVV10": 3.4, "HSE06-D3(BJ)": 4.86}, "dipole_e_Å": -0.8}]}, "structures": {"about": "Positions in Å of the reacting groups and the atoms that hold them, with the vacuum along +z. The minima and saddles are r²SCAN+rVV10's. The slab is periodic in its plane, so two bonded atoms may be printed a cell apart.", "the path's start": "O57 5.33 10.97 11.78; Si61 7.49 13.93 11.81; O78 3.93 13.08 12.36; Si81 5.21 12.22 12.81; O85 6.56 13.08 12.81; F101 4.98 11.68 14.27; F105 5.08 15.01 14.41; N106 6.22 15.03 15.51; O107 5.84 15.52 16.44", "saddle 1": "O57 5.60 11.35 11.67; Si61 7.44 13.92 11.79; O78 3.93 13.22 12.39; Si81 5.05 12.21 13.01; O85 6.53 13.18 12.92; F101 4.30 10.90 13.60; F105 5.07 12.77 14.62; N106 6.33 14.39 14.58; O107 7.13 14.19 15.31", "saddle 2": "O57 5.59 11.18 11.83; Si61 7.51 13.98 11.75; O78 3.91 13.11 12.44; Si81 4.79 11.89 13.04; O85 6.63 13.29 12.92; F101 3.72 10.76 13.42; F105 5.32 12.10 14.52; N106 6.77 14.23 14.41; O107 7.45 13.72 15.12", "the path's end": "O57 5.49 11.04 11.89; Si61 7.74 13.98 11.67; O78 3.90 13.01 12.43; Si81 4.67 11.75 13.07; O85 7.18 13.11 12.92; F101 3.62 10.70 13.61; F105 5.39 12.14 14.41; N106 7.54 13.83 14.39; O107 7.75 13.03 15.15"}, "run_times": ["search for the lowest product with the learned potential PET-MAD and D3(BJ), 2 runs (107 atoms): 349 to 413 s each on 16 vCPUs (AMD EPYC, Intel Xeon).", "search for the step's paths with the learned potential PET-MAD and D3(BJ) (107 atoms): 2,912 s on 16 vCPUs (AMD EPYC).", "starts for a second search with the learned potential PET-MAD and D3(BJ) (107 atoms): 239 s on 8 vCPUs (Intel Xeon).", "searches for saddles and their ends with a learned potential, and not DFT (107 atoms): 87 s on one shared H100.", "single points on a second search's paths with the learned potential PET-MAD and D3(BJ) (107 atoms): 106 s on 4 vCPUs (AMD EPYC).", "first guesses at the step's saddles with the learned potential PET-MAD and D3(BJ) (107 atoms): 238 s on 16 vCPUs (AMD EPYC).", "relaxations with a learned potential, and not DFT (107 atoms): 23 s on one shared H100.", "checks of the proposed structures with the learned potential PET-MAD and D3(BJ) (107 atoms): 28 s on 8 vCPUs (AMD EPYC).", "single points of a molecule or a capped cluster in HSE06-D3(BJ), ωB97M-V, r²SCAN+rVV10, in a triple-zeta basis, in PySCF, 6 runs (3 to 14 atoms): 19 to 109 s each on 8 vCPUs (AMD EPYC).", "CCSD(T) of a molecule or a capped cluster in a triple-zeta basis, with MP2 in a quadruple-zeta one, in PySCF, 2 runs (3 to 11 atoms): 12 to 132 s each on 8 vCPUs (AMD EPYC).", "CCSD(T) of a molecule or a capped cluster in a triple-zeta basis, with MP2 in a quadruple-zeta one, in PySCF, 4 runs (14 atoms): 482 to 818 s each on 16 vCPUs (AMD EPYC, Intel Xeon)."]}